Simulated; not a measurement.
{"formula": "BaCeCu2Cl8", "space_group": "P-3", "property": "refractive index and optical absorption", "method": {"name": "r²SCAN+rVV10 by independent particles, moved to HSE06's gap, without excitons, local fields, phonons or spin–orbit coupling", "program": "dft", "known_error": "In our tests on 54 crystals with direct gaps over 1.2 eV, it missed the refractive index measured below the gap by 3% on average, while Abbe numbers were about a quarter too high, and absorption near the edge was often only half the measured."}, "notes": ["The onsets share the error of HSE06's gap. In our three tests on gaps that end in an empty f level, HSE06 without spin–orbit coupling lay 0 to 1.1 eV above the measured optical gap.", "The remaining notes are on the crystal's structure and ground state.", "r²SCAN binds monovalent Cu in halides too weakly against divalent Cu and the metal, by 0.3 to 0.5 eV for each Cu atom in our tests against measurement. So it makes the real CuCl, CuBr and CuI unstable, and halides with less Cu too stable.", "r²SCAN+rVV10 puts Cu's and Ag's filled d levels too high, so such a compound's gap is typically 1 to 2 eV too narrow, and can close."], "caution": "Some of these results are doubtful; see the notes after them.", "structure": {"cell": {"a": 6.136, "c": 9.276}, "sites": [["Ba", "1a", 0, 0, 0], ["Ce", "1b", 0, 0, 0.5], ["Cu", "2d", "1/3", "2/3", 0.2326], ["Cl", "2d", "1/3", "2/3", 0.9933], ["Cl", "6g", 0.0174, 0.337, 0.6854]], "relaxed_in": "r²SCAN+rVV10", "starting_structure": "a calculated one from the Alexandria database"}, "values": {"refractive_index_at_long_wavelengths": 2.33, "electronic_permittivity": 5.44, "refractive_index_at_589_nm": 2.22, "refractive_index_at_589_nm_by_polarisation": {"across c": 1.75, "along c": 2.95}, "birefringence_at_long_wavelengths": 0.104, "birefringence_at_589_nm": 1.196, "abbe_number": null, "onset_of_direct_absorption_at_1_per_μm_eV": 1.59, "onset_above_band_gap_eV": 0.1, "onset_of_direct_absorption_at_10_per_μm_eV": 1.68, "direct_absorption_at_589_nm_per_μm": 42, "efficiency_of_an_ideal_solar_cell_0.5_μm_thick_by_direct_absorption_percent": 24.5}, "ground_state": {"method": "r²SCAN+rVV10", "program": "dft", "energy_above_hull_meV_per_atom": 104, "magnetic_order": "none"}, "notes_on_the_results": {"notes": ["Every transition is moved up by 0.97 eV, which makes the least direct gap 1.50 eV, as in HSE06. That is also its band gap, to within 0.02 eV.", "The transition across r²SCAN+rVV10's least direct gap, at L, is forbidden or nearly so: its Kane energy 2|p|²/m is under 0.01 eV. No transition at that point up to 3.0 eV higher has a mean Kane energy of 1 eV.", "The polarisations' onsets lie close together: their spread, from where one reaches 1 per μm to where all do, is 0.03 eV.", "Up to 9 eV, the mean ε₂, smoothed by 0.1 eV, has peaks of 12 at 1.9 eV, 2.9 at 2.5 eV, 3.0 at 4.8 eV and 4.2 at 8.3 eV.", "Light of 589 nm lies above the direct gap, so the index there is the real part of a complex one, which we haven't tested and which can change fast with the wavelength. The mean index doesn't rise from 656 nm to 486, where it is 3.32 and 1.36, so it has no Abbe number.", "Sunlight (AM1.5G) offers 29.5 mA/cm² above the band gap of 1.48 eV, of which a film 500 nm thick on a mirror, with no reflection at its front, absorbs 22.5. With only the radiative loss of a perfect absorber with that gap, a film's efficiency would be 24.5%. That is as uncertain as the absorption near the edge.", "The shift exceeds the gap that it corrects, so the strength of the absorption near the edge is uncertain. r²SCAN+rVV10 misplaces the f levels of Ce, so the transitions from or to them are unreliable.", "Spin–orbit coupling, which is left out, narrows the least direct gap by 0.18 eV, and may move the onsets by as much."]}, "run_times": {"this_property": ["HSE06 single point with band energies (12 atoms, 48 k-points, bands at 2 k-points): 1.7 min on 16 vCPUs (Intel Xeon).", "r²SCAN+rVV10 single point with independent-particle optics (12 atoms, 150 k-points, 75-point k-mesh for the optics, 131 bands, k·p interpolation between the k-points): 23 s on 16 vCPUs (Intel Xeon).", "r²SCAN+rVV10 single point with independent-particle optics (12 atoms, 150 k-points, 1 k-point for the optics, 36 empty bands): 37 s on 16 vCPUs (Intel Xeon).", "Together these used 43 vCPU-minutes."]}}